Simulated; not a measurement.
{"property": "XPS core-level shifts at a defect", "host": "rhombohedral LaAlO₃", "formula": "LaAlO3", "space_group": "R-3c", "defect": "a vacancy of Al next to a vacancy of O", "symbol": "v_Al–v_O(-1)", "charge": -1, "series": ["Core-level shifts of the host's atoms around native defects in rhombohedral LaAlO₃"], "method": "Every value is calculated by DFT, and not measured, in the plane-wave PAW program VASP 6.6.1. The cell has 160 sites, on a lattice from r²SCAN in our DFT code, with one mean-value k-point, a cutoff of 410 eV and the PAW files Al_GW, La and O. The start is the lowest state of this charge in an earlier search of many sites, shapes and spins, in r²SCAN and HSE06. Its relaxation is in the meta-GGA r²SCAN, as a closed shell. That state's bonds, charges and core levels are used to choose at most three atoms, within 5.5 Å of the defect. On that structure, r²SCAN, the screened hybrid HSE06 and the GGA PBEsol give each one's binding energy as the difference of two total energies (ΔSCF), without and with a whole core hole. Its electron leaves the cell, the valence electrons relax, and the atoms and the other core electrons are held. The hole has no spin, and there is no spin–orbit coupling. Such an energy holds a constant of the PAW file, so only its shift is given, from a reference in the same supercell. Our own code aligns each cell with the perfect one by its far atoms' core levels, and takes out the potential of a charged defect's images, as Kumagai and Oba's point charges (Phys. Rev. B 89, 195205) in the crystal's calculated static permittivity. Bader charges are from critic2, with the smooth valence density summed in the whole density's basins, so they can differ from all-electron ones. The warm-ups start from neutral atoms' density, which in a charged cell draws a harmless warning from VASP's mixer (BRMIX).", "definitions": "A positive shift is to a higher binding energy. It's that between two peaks of one sample, with one Fermi level, in the limit of few defects. A defect that moves the Fermi level also moves all the peaks together, which isn't counted. A charged defect's own potential is counted, with no screening by free carriers or by a nearby defect of the other sign. The initial-state part is from the Kohn–Sham core level in the ground state, and the screening part is the rest, which is negative where the electrons screen the hole better than at the reference. The final state is the one that an SCF with a closed shell reached, and there are no satellites, widths or intensities. Few atoms lie beside a dilute defect, so a shift doesn't show that its peak could be seen. A small v is a vacancy.", "lab_check": "This method missed its lab check, whose mark was a mean miss of 25%. On 36 shifts of a host's atom with one or two known bonds changed, r²SCAN's mean miss was 0.63 eV, or 56% of the measured shifts' mean size (59% in HSE06 and 52% in PBEsol). Of the 34 that were measured at 0.3 eV or more, it gave 33 the right sign and 1 almost no shift, but it gave the smaller shift of Si–H in silicon the wrong sign. All are lines of O, C, Si, Ge or As, so no metal's line was checked, and none was measured at a lone defect in a bulk crystal. They are of the same bond at a surface, at an interface or in a film, where its strain, screening and charge differ. Our shift was too large in 13 of the 14 where our defect was charged (mostly O–H), and too small in 15 of the 22 where it was neutral. On 6 shifts between two forms of a guest, mostly in heavily doped or implanted samples, r²SCAN's mean miss was 2.55 eV (89%), with every sign right. Most of that miss is from two shifts in SiO₂ between forms of opposite charge, which it made about 2.5 times too large.", "known_error": "In our tests in r²SCAN, a cell about twice as large moved 35 shifts at 16 charged defects by a mean 0.02 eV (1.5% of their mean size) and at most 0.08, and 12 shifts at 6 neutral ones by a mean 0.04 eV (6%) and at most 0.15, at a deep defect in silicon. A cutoff of 600 eV with harder PAW files for the light elements moved 20 shifts by a mean 0.01 eV (0.7%). Like atoms' core levels in the perfect cells differ by up to 0.04 eV, and mostly by under 0.01, so a shift of under 0.1 eV means little. Searching 61 defects again, with three times the random moves, found a lower state at 7 of their 183 stable charges (4%).", "notes": ["In our tests on a few gas molecules, the frozen core of this PAW file for Al put two Al 2p shifts a mean 0.15 eV (12%) off all-electron ΔSCF's in PySCF."], "lines": [{"line": "O 1s", "atom": "O4", "which": "the O whose bonds the defect changes most, or one of several such, which is on or near a site of its own, 2.0 Å from the nearest part of the defect", "neighbours_in_r²SCAN": "1 Al at 1.83 Å and 4 La at 2.39 to 2.76 Å", "Bader_charge_in_r²SCAN_e": -1.45, "against": "the line of O in the perfect crystal", "shift_eV": {"r²SCAN": -1.02, "HSE06": -1.02, "PBEsol": -0.96}, "agreement_between_methods": "The three methods agree on the sign. They span 0.06 eV, or 6% of their mean size.", "parts_in_r²SCAN_eV": {"initial_state": -0.79, "screening": -0.23}, "alignment_and_images_included_in_r²SCAN_eV": -0.22, "reference_sites_in_r²SCAN": [{"neighbours": "2 Al at 1.90 Å and 4 La at 2.52 to 2.85 Å", "Bader_charge_e": -1.55}]}, {"line": "Al 2p", "atom": "Al6", "which": "the Al whose bonds the defect changes most, or one of several such, which is on or near a site of its own, 2.1 Å from the nearest part of the defect", "neighbours_in_r²SCAN": "5 O at 1.77 to 1.87 Å", "Bader_charge_in_r²SCAN_e": 2.48, "against": "the line of Al in the perfect crystal", "shift_eV": {"r²SCAN": 0.11, "HSE06": 0.16, "PBEsol": 0.12}, "agreement_between_methods": "The three methods agree on the sign. They span 0.05 eV, or 38% of their mean size.", "parts_in_r²SCAN_eV": {"initial_state": 0.15, "screening": -0.04}, "alignment_and_images_included_in_r²SCAN_eV": -0.22, "reference_sites_in_r²SCAN": [{"neighbours": "6 O at 1.90 Å", "Bader_charge_e": 2.52}]}, {"line": "Al 2p", "atom": "Al17", "which": "of the Al at and around the defect, the one with the largest initial-state shift, which is on or near a site of its own, 3.8 Å from the nearest part of the defect", "neighbours_in_r²SCAN": "6 O at 1.82 to 1.92 Å", "Bader_charge_in_r²SCAN_e": 2.51, "against": "the line of Al in the perfect crystal", "shift_eV": {"r²SCAN": -0.44, "HSE06": -0.46, "PBEsol": -0.42}, "agreement_between_methods": "The three methods agree on the sign. They span 0.04 eV, or 9% of their mean size.", "parts_in_r²SCAN_eV": {"initial_state": -0.42, "screening": -0.02}, "alignment_and_images_included_in_r²SCAN_eV": -0.21, "reference_sites_in_r²SCAN": [{"neighbours": "6 O at 1.90 Å", "Bader_charge_e": 2.52}]}], "structure_in_r²SCAN": {"shape": "A 6-fold site of Al is empty. A 6-fold site of O is empty. The two empty sites are 1.90 Å apart.", "largest_force_eV_per_Å": 0.03, "nearest_and_most_shifted_atoms": {"columns": "atom, x, y and z (Å from the defect's middle), Bader charge (e), and initial-state shift (eV; Al 2p, La 3d and O 1s) from its own site in the perfect crystal, or for one of the defect's own atoms from its reference", "rows": ["O1 2.205 1.038 -1.686 -1.45 -0.71", "O2 0.781 1.897 0.724 -1.46 -0.74", "O3 -0.745 1.272 -1.596 -1.45 -0.70", "O4 2.013 -0.710 0.650 -1.45 -0.79", "O5 0.445 -1.360 -1.685 -1.45 -0.74", "Al6 -2.066 -1.322 1.723 +2.48 +0.15", "O7 -1.989 0.363 2.519 -1.57 +0.31", "O8 -0.482 -1.757 2.602 -1.57 +0.24", "O9 -3.224 -0.587 0.458 -1.57 +0.29", "La10 -1.945 1.923 0.473 +2.13 -0.06", "O11 -1.708 -2.687 0.512 -1.57 +0.23", "La12 0.776 0.388 2.705 +2.13 -0.19", "La13 -1.952 -1.225 -1.724 +2.13 -0.23", "La14 0.795 -2.758 0.496 +2.13 -0.33", "La15 0.698 0.305 -3.585 +2.14 -0.09", "La16 3.214 1.775 0.486 +2.14 -0.12", "Al17 3.416 1.881 -2.754 +2.51 -0.42", "Al18 3.418 -1.262 1.677 +2.51 -0.37", "Al19 0.694 3.450 1.680 +2.51 -0.38"]}, "primitive_cell_Å": ["-2.6844 1.5498 4.3704", "-2.6844 -1.5498 -4.3704", "0.0000 -3.0997 4.3704"], "supercell_matrix": [[-1, 1, -1], [-1, 1, 3], [3, 1, -1]], "nearest_image_Å": 13.1}, "run_times": ["r²SCAN relaxation in VASP, with core levels and a triplet's single point (158 atoms): 2,545 s on 16 vCPUs (AMD EPYC).", "r²SCAN relaxation of the perfect cell in VASP, with core levels (160 atoms): 335 s on 16 vCPUs (Intel Xeon).", "r²SCAN single point in VASP, and its Bader charges in critic2, 2 runs (158 to 160 atoms): 338 to 829 s each on 16 vCPUs (Intel Xeon).", "r²SCAN single points without a core hole and with each, in VASP, from a semilocal warm-up, 3 runs (158 to 160 atoms): 584 to 1,749 s each on 16 vCPUs (AMD EPYC, Intel Xeon).", "HSE06 single point without a core hole, in VASP, from a semilocal warm-up, 2 runs (158 to 160 atoms): 1,939 to 1,977 s each on 16 vCPUs (AMD EPYC).", "HSE06 single point with a core hole, in VASP, from a semilocal warm-up, 5 runs (158 to 160 atoms): 1,308 to 2,609 s each on 16 vCPUs (AMD EPYC, Intel Xeon).", "PBEsol single points without a core hole and with each, in VASP, from a semilocal warm-up, 3 runs (158 to 160 atoms): 439 to 842 s each on 16 vCPUs (AMD EPYC).", "PBEsol single point without a core hole, in VASP, from a semilocal warm-up (160 atoms): 353 s on 16 vCPUs (AMD EPYC)."]}